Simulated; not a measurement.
{"formula": "SrBAsO5", "space_group": "P3_121", "property": "relaxed structure and formation energy", "method": {"name": "r²SCAN", "program": "dft", "known_error": "On oxides and halides in our tests, it missed measured formation enthalpies by 0.07 eV per atom and volumes by 1% on average. Its competing phases and elements may have used any of our builds. Put on one zero, their energies agreed within 0.13 meV per atom in nine of ten, but about one magnetic run in fifty ended in another state."}, "notes": ["The hull is built from a list of measured and predicted phases of these elements, in the same method. Most of those were relaxed by a learned potential and then loosely by DFT, which in a few left the potential's cell as it was.", "A label such as O1 counts that element's sites, in the structure's order.", "Our list of phases has no other structure of this formula, so none was compared.", "The gap in r²SCAN is typically 20 to 30% too narrow, by our tests."], "caution": "Some of these results are doubtful; see the notes after them.", "values": {"formation_energy_eV_per_atom": -2.396, "energy_above_hull_meV_per_atom": 0, "cohesive_energy_eV_per_atom": 5.53, "band_gap_eV": 4.27, "gap_is_direct": true, "least_direct_gap_eV": 4.27, "density_g_per_cm3": 4.21, "volume_Å3_per_atom": 12.48, "magnetic_order": "none", "dimensions_of_bonding": 3, "is_polar": false, "nearest_neighbours_Å": {"B–O": 1.44, "As–O": 1.65, "Sr–O": 2.47}, "neighbours": {"Sr": "10 O at 2.47 to 2.91 Å", "B": "4 O (2 at 1.44 and 2 at 1.52 Å)", "As": "4 O (2 at 1.65 and 2 at 1.73 Å) [AsO₄ tetrahedron, angles 102 to 120°]", "O1": "2 B at 1.44 Å (132° apart) and 2 Sr at 2.91 Å", "O2": "1 As at 1.65 Å and 2 Sr at 2.47 and 2.69 Å", "O3": "1 B at 1.52 Å, 1 As at 1.73 Å (B–O–As 123°) and 2 Sr at 2.79 and 2.81 Å"}, "lowest_mixture_of_other_formulas": [{"formula": "SrAs2O6", "space_group": "P6_3/mcm", "share_of_atoms": 0.422, "formation_energy_eV_per_atom": -1.934, "structure_is_from": "the Materials Project"}, {"formula": "SrB4O7", "space_group": "Pmn2_1", "share_of_atoms": 0.375, "formation_energy_eV_per_atom": -2.823, "structure_is_from": "the Materials Project"}, {"formula": "Sr3(AsO4)2", "space_group": "R-3m", "share_of_atoms": 0.203, "formation_energy_eV_per_atom": -2.519, "structure_is_from": "the Materials Project"}], "energy_above_that_mixture_meV_per_atom": -10}, "structure": {"cell": {"a": 7.049, "c": 6.962}, "sites": [["Sr", "3a", 0.3933, 0, "1/3"], ["B", "3a", 0.8988, 0, "1/3"], ["As", "3b", 0.4105, 0, "5/6"], ["O", "3b", 0.9685, 0, "5/6"], ["O", "6c", 0.145, 0.6, 0.3284], ["O", "6c", 0.153, 0.3371, 0.0235]], "relaxed_in": "r²SCAN", "before_relaxation": {"source": "a guess, made by putting other elements into another crystal's structure, and relaxing or resizing it with learned potentials", "space_group": "P3_121", "cell": {"a": 7.053, "c": 6.96}, "sites": [["Sr", "3a", 0.3957, 0, "1/3"], ["B", "3a", 0.8993, 0, "1/3"], ["As", "3b", 0.411, 0, "5/6"], ["O", "3b", 0.9685, 0, "5/6"], ["O", "6c", 0.1449, 0.6008, 0.3285], ["O", "6c", 0.1528, 0.337, 0.0238]]}}, "notes_on_the_results": {"notes": ["A learned potential took the relaxation's first steps, and DFT finished it. Its relaxation looked for no distortion of lower symmetry, except any that an order of spins or orbitals brings. A separate calculation of its harmonic phonons, in the same method, gave an imaginary mode. That may mean that the crystal would distort at 0 K. These values are for the structure as given.", "Through its 10 O, Sr shares edges with 4 Sr, 4 B and 2 As, and corners with 2 Sr and 4 As. Through its 4 O, B shares edges with 4 Sr, and corners with 2 B (B–O–B 132°) and 2 As. Through its 4 O, As shares edges with 2 Sr, and corners with 4 Sr and 2 B.", "The formation energy is relative to fcc Sr (ferromagnetic in r²SCAN, unlike the real metal; the moments lower that metal by about 8 meV per Sr atom), α-rhombohedral B, black As (not its usual form) and O₂ molecules.", "The relaxed crystal is itself among the listed phases, one built by analogy with a form of SrBPO₅.", "No moments survive from a start with parallel spins.", "The band gap is direct, at Γ."]}, "run_times": {"relaxation_and_ground_state": ["The learned potential PET-MAD, first guess at the structure, which DFT may not use (24 atoms): 15 s on 4 vCPUs (AMD EPYC).", "r²SCAN single point, 2 runs (24 atoms): 30 s (144 k-points) and 32 s (48 k-points, spin-polarised) on 4 vCPUs (AMD EPYC).", "r²SCAN relaxation (24 atoms, 48 k-points, 7 steps): 13 s on 16 vCPUs (AMD EPYC).", "r²SCAN single point with band energies (24 atoms, 48 k-points, bands at 39 k-points): 13 s on 16 vCPUs (AMD EPYC).", "r²SCAN single point with band energies (24 atoms, 48 k-points, bands at 11 k-points): 25 s on 4 vCPUs (AMD EPYC).", "Together these used 14 vCPU-minutes."]}}